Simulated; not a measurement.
{"formula": "InAl7N8", "space_group": "Cm", "property": "a dopant's or impurity's charge states, levels and formation energy", "of": {"defect": "Er on In's site"}, "series": ["Guests on In's site in InAl7N8 (Cm)", "Er on In's site in different crystals"], "results": {"r²SCAN": {"method": {"name": "r²SCAN supercell at one k-point, searched from several starting structures in PBEsol, corrected for its size, and set against HSE06's band edges, with the energies of the states that are stable or nearly so from a larger supercell of 128 atoms, with the 4f electrons of Er held in the core, as many as Er³⁺ has", "program": "VASP 6.6.1 for the supercells and the alignment of the band edges, and our DFT code for the host's permittivities, gap in HSE06 and competing phases, with our own scripts for the search, the relaxations and the size correction", "known_error": "As it's run here, against 16 measured levels of s and p elements on a site (12 in Si or Ge), this method was 0.09 eV off on average, or 7% of the gap (34% at worst), where guessing mid-gap is 31% off. That passed our mark. It gave no value for 2 more. The tests of the method as it's run here weren't blind: the calculation, and our rules for which values count, were refined after results on those cases had been seen, though nothing was fitted to them. Any level at which the 4f shell of Er gains or loses an electron is missing, and so is any charge that needs one. Localised holes have come out as much as 0.8 eV too deep, which for Zn in Ga₂O₃ was 108% of the measured depth. Formation energies were checked only for 8 interstitial 3d metals in Si, and were 0.43 eV (16%) from measured ones on average, and mostly too low.", "formation_energies": "They are VASP's, all raised by 0.30 eV, which is our DFT code's difference from it on single points at a charge of 0, each with its own elements. That is because VASP's PAW files here are lighter. The codes' difference can change with the guest's valence and bonds, so at another charge most of that shift may not apply."}, "values": {"host_band_gap_in_HSE06_eV": 4.53, "stable_charges": [1, 0], "transition_levels": [{"charges": "+1/0", "rests_on": "the carrier's orbital in the distorted cell without it, which avoids self-interaction", "above_valence_band_eV": 0.54, "below_conduction_band_eV": 4.0, "kind": "hole localised at the defect"}], "formation_energy_with_fermi_level_at_valence_band_top_eV": {"+1": -2.77, "0": -2.23}, "formation_energy_with_fermi_level_in_mid_gap_eV": -2.23, "growth_for_these_energies": {"chemical_potentials_from_elements_at_0_K_eV": {"Er": 0.0, "In": 0.0}}, "unpaired_electrons_outside_4f_shells": {"+1": 1, "0": 0}, "capture_of_a_carrier": {"charge_before": 1, "captures": "electron", "zero_phonon_line_eV": 4.0, "relaxation_energy_eV": 0.64, "mean_phonon_energy_meV": 69, "huang_rhys_factor": 9.2, "classical_barrier_to_nonradiative_capture_eV": 4.43, "emission_peak_if_radiative_eV": 3.36, "emission_width_at_300_K_eV": 0.53}}, "bader_charges": {"method": "Bader's partition of r²SCAN's density in our DFT code, on VASP's structures and spins, in units of e. They are usually much smaller than formal charges.", "by_the_cell's_charge": {"0": {"guest": 1.87, "atom_that_it_replaces": 1.54, "nearest_neighbours": [{"element": "N", "count": 4, "mean_charge": -2.34, "in_the_perfect_crystal": -2.27}]}}}, "second_code": {"method": "Our DFT code repeated the stable states in r²SCAN as single points on VASP's structures and spins, with its own PAW files and its own energies of the elements. It then searched each for a lower electronic state, with the spin free and the atoms held. The structures, the band edges, any change in a larger supercell and any hydrogen-like estimate are taken from the first calculation, so those aren't checked. For a localised carrier only the closed shell at its structure was repeated, since its energy is taken from that.", "levels_above_valence_band": {"(+1/0)": {"VASP_eV": 0.54, "dft_eV": 0.52, "difference_as_percent_of_the_gap": -0.3}}, "formation_energy_from_the_elements_in_mid_gap": {"VASP_eV": -2.54, "dft_eV": -2.23, "difference_as_percent": 12.0}, "search_by_charge": {"0": "It found no state more than 0.05 eV lower."}}}, "HSE06": {"method": {"name": "HSE06 supercell at one k-point, with the atoms relaxed from where r²SCAN left them after a search in PBEsol, and corrected for its size, with r²SCAN's changes of energy in a larger supercell of 128 atoms, with the 4f electrons of Er held in the core, as many as Er³⁺ has", "program": "Our DFT code, after the semilocal runs in VASP 6.6.1, with our own scripts for the search, the relaxations and the size correction", "known_error": "As it's run here, against 18 measured levels of s and p elements on a site (13 in Si or Ge), this method was 0.08 eV off on average, or 9% of the gap (36% at worst), and mostly too high, where guessing mid-gap is 32% off. That passed our mark. The tests of the method as it's run here weren't blind: the calculation, and our rules for which values count, were refined after results on those cases had been seen, though nothing was fitted to them. Any level at which the 4f shell of Er gains or loses an electron is missing, and so is any charge that needs one. It usually binds a localised hole less deeply than the study in r²SCAN does."}, "values": {"host_band_gap_eV": 4.54, "stable_charges": [1, 0], "transition_levels": [{"charges": "+1/0", "above_valence_band_eV": 0.24, "below_conduction_band_eV": 4.3}], "capture_of_a_carrier": {"charge_before": 1, "captures": "electron", "zero_phonon_line_eV": 4.3, "relaxation_energy_eV": 0.72, "mean_phonon_energy_meV": 70, "huang_rhys_factor": 10.4, "classical_barrier_to_nonradiative_capture_eV": 4.44, "emission_peak_if_radiative_eV": 3.58, "emission_width_at_300_K_eV": 0.56}}}, "DD-RSH-CAM": {"method": {"name": "DD-RSH-CAM supercell at one k-point, with the atoms relaxed from where r²SCAN left them after a search in PBEsol, and corrected for its size, with r²SCAN's changes of energy in a larger supercell of 128 atoms, with the 4f electrons of Er held in the core, as many as Er³⁺ has", "program": "Our DFT code, after the semilocal runs in VASP 6.6.1, with our own scripts for the search, the relaxations and the size correction", "known_error": "As it's run here, against 16 measured levels of s and p elements on a site (13 in Si or Ge), this method was 0.10 eV off on average, or 10% of the gap (42% at worst), and mostly too high, where guessing mid-gap is 31% off. That passed our mark. It gave no value for 2 more. The tests of the method as it's run here weren't blind: the calculation, and our rules for which values count, were refined after results on those cases had been seen, though nothing was fitted to them. Any level at which the 4f shell of Er gains or loses an electron is missing, and so is any charge that needs one. Localised holes have come out over 1 eV too deep, which for Li in MgO is over 150% of the measured depth."}, "values": {"host_band_gap_eV": 5.22, "stable_charges": [2, 1, 0], "transition_levels": [{"charges": "+2/+1", "above_valence_band_eV": 0.02, "below_conduction_band_eV": 5.2}, {"charges": "+1/0", "above_valence_band_eV": 0.81, "below_conduction_band_eV": 4.41}], "capture_of_a_carrier": {"charge_before": 1, "captures": "electron", "zero_phonon_line_eV": 4.41, "relaxation_energy_eV": 0.81, "mean_phonon_energy_meV": 70, "huang_rhys_factor": 11.6, "classical_barrier_to_nonradiative_capture_eV": 4.02, "emission_peak_if_radiative_eV": 3.6, "emission_width_at_300_K_eV": 0.6}}}}, "agreement": "The functionals r²SCAN, HSE06 and DD-RSH-CAM agree that this defect can turn positive (a donor level), but not on its charges: in r²SCAN and HSE06 it is stable at a charge of +1 and 0; in DD-RSH-CAM at +2, +1 and 0. A level counts here however deep it is, and needn't dope the crystal. In HSE06 a state at a disputed charge isn't counted, so that difference may not be real. The one level that can be compared is (+1/0): r²SCAN, HSE06 and DD-RSH-CAM put it 12%, 5% and 16% of the way up their gaps, and differ by 11% of the gap. These results aren't independent: the hybrids start from r²SCAN's structures and spins, or from each other's, and try no other charge, and r²SCAN takes HSE06's band edges.", "formation_energy_from_the_elements_in_mid_gap": {"about": "The guest comes from its element at 0 K, and any atom that it replaces returns to its own, so no compound limits their chemical potentials. The Fermi level is in the middle of HSE06's gap, and each method has its own lowest charge there. The elements have r²SCAN's structures and magnetic orders in each method, but for weak moments and moves worth under 0.05 eV, and any change that r²SCAN found in a larger supercell is added in each. Unless it's noted otherwise, the r²SCAN and rev-vdW-DF2 values are VASP's, shifted by our DFT code's difference from it on single points in r²SCAN. The HSE06 value comes from the same code and supercells as its levels, with no dispersion forces. The rev-vdW-DF2 value comes from single points in VASP on r²SCAN's structures and spins, at each charge within 0.5 eV of the lowest in r²SCAN. HSE06's and rev-vdW-DF2's formation energies haven't been checked against measurements. The shift of VASP's values is 0.30 eV upwards. The 4f electrons of Er are held in the core, in the metal too, which may move all these values alike by some tenths of an eV.", "r²SCAN": {"program": "VASP, shifted towards our DFT code", "charge": 0, "energy_eV": -2.23}, "HSE06": {"program": "our DFT code", "charge": 0, "energy_eV": -2.2, "by_charge_with_fermi_level_at_valence_band_top_eV": {"+1": -2.44, "0": -2.2}}, "rev-vdW-DF2": {"program": "VASP, shifted towards our DFT code", "charge": 0, "energy_eV": -2.17}, "agreement": {"on_the_sign": "they agree", "spread_eV": 0.06, "spread_as_percent_of_the_mean_size": 3}}, "explaining_quantities": {"about": "These are for the first supercell, and the charges that came out stable, except those whose energy is only an estimate. Each functional relaxes from the last one's structure, and stops once it's predicted to gain under 8 meV more (16 in r²SCAN, after its first step), so distances may be a few hundredths of an Å off its own minimum, or still the last one's. One k-point can split bonds that should be equal, by as much as 6% for a soft centre in a narrow gap, and so a splitting of that size doesn't show a real distortion. A guest's move off its site may be false too. Orbitals are Kohn–Sham ones at the supercell's one k-point, which misses the band edges, and count from that functional's own valence-band top with no correction for the cell's charge, so they aren't transition levels. The nearest atoms needn't all be bonded.", "host_band_edges_on_r²SCAN's_structure_with_the_mean_potentials_aligned": {"r²SCAN": {"valence_band_top_eV": 0.0, "conduction_band_bottom_eV": 3.81}, "HSE06": {"valence_band_top_eV": -0.63, "conduction_band_bottom_eV": 3.9}}, "host_static_permittivity_in_r²SCAN_principal_values": [8.3, 8.3, 9.5], "r²SCAN": {"moments_and_shares": "within VASP's atomic spheres", "nearest_atoms_of_the_replaced_atom_Å": {"N": [2.08, 2.08, 2.09, 2.11]}, "by_charge": {"+1": {"nearest_atoms_Å": {"N": [2.11, 2.11, 2.17, 2.17]}, "guest_off_its_site_Å": 0.14, "largest_move_of_a_host_atom_Å": 0.21, "percent_of_the_trapped_carrier_on_the_guest": 29}, "0": {"nearest_atoms_Å": {"N": [2.12, 2.12, 2.13, 2.17]}, "guest_off_its_site_Å": 0.04, "largest_move_of_a_host_atom_Å": 0.06, "the_cell's_moment_μB": 0, "highest_filled_orbital": {"eV": -0.07, "percent_on_the_guest": 17}, "lowest_empty_orbital": {"eV": 4.79, "percent_on_the_guest": 2}}}}, "HSE06": {"moments_and_shares": "Hirshfeld's and Voronoi's, in our DFT code", "nearest_atoms_of_the_replaced_atom_Å": {"N": [2.08, 2.08, 2.08, 2.11]}, "by_charge": {"+1": {"nearest_atoms_Å": {"N": [2.12, 2.12, 2.18, 2.2]}, "guest_off_its_site_Å": 0.14, "largest_move_of_a_host_atom_Å": 0.25, "the_cell's_moment_μB": 1, "moment_on_the_guest_μB": 0.08, "highest_filled_orbital": {"eV": -0.16, "percent_on_the_guest": 1}, "lowest_empty_orbital": {"eV": 1.11, "percent_on_the_guest": 8}}, "0": {"nearest_atoms_Å": {"N": [2.13, 2.13, 2.14, 2.18]}, "guest_off_its_site_Å": 0.04, "largest_move_of_a_host_atom_Å": 0.08, "the_cell's_moment_μB": 0, "highest_filled_orbital": {"eV": -0.11, "percent_on_the_guest": 2}, "lowest_empty_orbital": {"eV": 5.55, "percent_on_the_guest": 1}}}}, "DD-RSH-CAM": {"moments_and_shares": "Hirshfeld's and Voronoi's, in our DFT code", "nearest_atoms_of_the_replaced_atom_Å": {"N": [2.08, 2.08, 2.08, 2.11]}, "by_charge": {"+2": {"nearest_atoms_Å": {"N": [2.13, 2.13, 2.22, 2.22]}, "guest_off_its_site_Å": 0.12, "largest_move_of_a_host_atom_Å": 0.76, "the_cell's_moment_μB": 0, "moment_on_the_guest_μB": 0.07, "highest_filled_orbital": {"eV": -0.27, "percent_on_the_guest": 0}, "lowest_empty_orbital": {"eV": 2.1, "percent_on_the_guest": 9}}, "+1": {"nearest_atoms_Å": {"N": [2.12, 2.12, 2.18, 2.21]}, "guest_off_its_site_Å": 0.13, "largest_move_of_a_host_atom_Å": 0.25, "the_cell's_moment_μB": 1, "moment_on_the_guest_μB": 0.09, "highest_filled_orbital": {"eV": -0.17, "percent_on_the_guest": 1}, "lowest_empty_orbital": {"eV": 2.31, "percent_on_the_guest": 10}}, "0": {"nearest_atoms_Å": {"N": [2.13, 2.13, 2.15, 2.19]}, "guest_off_its_site_Å": 0.04, "largest_move_of_a_host_atom_Å": 0.08, "the_cell's_moment_μB": 0, "highest_filled_orbital": {"eV": -0.12, "percent_on_the_guest": 2}, "lowest_empty_orbital": {"eV": 6.32, "percent_on_the_guest": 1}}}}}, "structure": {"host": {"relaxed_in": "r²SCAN", "relaxed_by": "our DFT code", "cell": {"a": 10.17, "b": 6.315, "c": 7.464, "beta": 132.77}, "sites": [["In", "2a", 0, 0, 0], ["Al", "2a", 0.0872, 0, 0.6678], ["Al", "2a", 0.5008, 0, 0.0076], ["Al", "2a", 0.5767, 0, 0.6676], ["Al", "4b", 0.2497, 0.2528, 0.5039], ["Al", "4b", 0.3373, 0.2498, 0.1753], ["N", "2a", 0.2086, 0, 0.0022], ["N", "2a", 0.277, 0, 0.6695], ["N", "2a", 0.6919, 0, 0.0059], ["N", "2a", 0.7506, 0, 0.6437], ["N", "4b", 0.0273, 0.2674, 0.1858], ["N", "4b", 0.439, 0.2528, 0.5054]], "starting_structure": "an ordered model of a disordered alloy, made by putting other elements into a structure from the Materials Project or the Crystallography Open Database and relaxing it with the learned potential PET-OMat"}, "defect_in_r²SCAN": {"supercell_vectors_Å": [[-5.07, 6.315, 5.478], [5.07, 6.315, -5.478], [-5.1, 6.315, -5.481]], "the_16_nearest_atoms_from_the_guest_by_charge_Å": {"+1": [["N", -0.57, -1.69, 1.13], ["N", -0.57, 1.69, 1.13], ["N", -0.71, 0.0, -2.05], ["N", 2.17, 0.0, 0.12], ["N", -3.02, 0.0, 0.13], ["Al", -2.45, -1.6, 1.09], ["Al", -2.45, 1.6, 1.09], ["Al", 0.09, -1.64, -2.66], ["Al", 0.09, 1.64, -2.66], ["Al", 2.68, 0.0, -1.7], ["Al", -2.64, 0.0, -1.75], ["Al", 0.06, -3.17, 0.17], ["Al", 0.06, 3.17, 0.17], ["Al", 2.62, -1.57, 1.07], ["Al", 2.63, 1.57, 1.07], ["Al", 0.08, 1.6, 2.88]], "0": [["N", -0.64, 1.73, 1.05], ["N", -0.64, -1.73, 1.05], ["N", -0.72, 0.0, -2.01], ["N", 2.17, 0.0, 0.02], ["N", -3.09, 0.0, 0.04], ["Al", -2.51, 1.6, 0.98], ["Al", -2.51, -1.6, 0.98], ["Al", 0.0, 1.56, -2.74], ["Al", 0.0, -1.56, -2.74], ["Al", 0.0, 3.17, 0.06], ["Al", 0.0, -3.17, 0.06], ["Al", -2.59, 0.0, -1.84], ["Al", 2.59, 1.57, 0.97], ["Al", 2.59, -1.58, 0.97], ["Al", 2.63, 0.0, -1.81], ["Al", 0.02, 1.61, 2.78]]}}}, "notes": {"on all the methods": ["Charges from +2 to −2 were calculated, in a supercell of 64 atoms whose images lie 9.8 Å apart. There, at one mean-value k-point, away from Γ, VASP relaxed 41 defect structures with PBEsol, and then, with r²SCAN, the best at each charge that the defect held. A relaxation stops, often at its first step in the second functional, once it is predicted to gain under 4 meV more in the first or 8 meV in the second (16 after its first step), and that gain is counted. One that runs out of steps may have up to 50 meV left. The size correction (after Kumagai and Oba) uses a static permittivity of 8.3 to 9.5 by axis. Of the structures in PBEsol, 16 began from random distortions, at charges of +1 and 0, and one of these came to no usable end. Where PBEsol left other forms near the best there, the lowest few were relaxed in r²SCAN too. Last, one in PBEsol began from the best structure of a nearby charge. That stage found no clearly lower state that is counted.", "An electron that might trap itself beside it wasn't sought.", "Only the nearest neighbours are listed, so longer bonds may be left out.", "Every value leaves out spin–orbit coupling, which in r²SCAN hardly changes the host's gap.", "The host was relaxed with its symmetry kept. On a coarser k-mesh that both codes took, VASP's gap with the supercell's PAW files differs from our DFT code's in HSE06 by −0.011 eV (−0.2%), and in DD-RSH-CAM by −0.041 eV (−0.8%). The conduction-band bottom is set by our DFT code's gap, so depths below it from VASP's cells would change by as much against VASP's own.", "DD-RSH-CAM's share of exact exchange comes from the electronic permittivity in r²SCAN, and wasn't made self-consistent. Fitted to the screening in the random-phase approximation on r²SCAN's bands, its inverse range is 1.43 Å⁻¹.", "The search can still miss a lower structure. In 91 settled defects of a random sample, twelve further random starting structures at each charge that they held lowered the least energy at some Fermi level by over 0.1 eV in 11, in r²SCAN's first supercell. The median of those falls was 0.4 eV (17% of the gap), and the largest 1.9 eV. Counting unstable charges too, 27 of 424 states fell by over 0.1 eV. This record's values include no such further random structures.", "To scale any error here, 0.1 eV is 2.2% of this crystal's gap in HSE06. The tests and other runs of ours that the methods' notes cite mostly used earlier builds of the programs."], "on r²SCAN": ["Aligned by the mean electrostatic potential, HSE06's valence-band top lies 0.63 eV below r²SCAN's, and its conduction-band bottom 0.09 eV above r²SCAN's, whose gap is 3.81 eV with the supercell's settings. Unless it is said below, a deep level stays put while those edges move, so its depth changes by that edge's shift.", "With r²SCAN, VASP also relaxed the states that are stable or nearly so in a larger supercell, of 128 atoms whose images lie 12.0 Å apart, and corrected them likewise. That changed their energies by −0.02 eV at +1 with the hole trapped and +0.04 eV at 0. The results include those changes, while the structures and the relaxation that follows a capture are the first cell's. Any other charge takes the change of the nearest one that was repeated without a trapped carrier. Counting from the valence-band top, the first cell alone gave (+1/0) at 0.48 eV.", "At the level (+1/0) the hole is localised on and around one N (one with 3 Al and 1 Er neighbours). Its energy is taken from the orbital that it empties, in the distorted cell with that orbital filled, since r²SCAN would spread it out, and moves with the valence-band top from r²SCAN to HSE06.", "At a charge of 0, it has 4 N at 2.12 to 2.17 Å, where In had 4 N at 2.08 to 2.11 Å. At a charge of +1 the defect has the localised hole. 43% of its orbital is on one N, with 29% on one Er nearby. The N's 3 bonds to Al, of 1.87 Å, lengthen by 0.07 Å, and its bond to Er, of 2.13 Å, lengthens by 0.03 Å.", "At a charge of +1 the defect can capture an electron from the conduction-band bottom, which frees 4.00 eV. The atoms then move, by 1.8 amu^½ Å in mass-weighted distance, and give 0.64 eV to phonons, so the emission peaks at 3.36 eV. Of that relaxation, 0.20 eV is the correction for the cell's size, mostly for the ions' polarisation beyond it. The motion and its forces are only those within the cell. By the forces that set off that motion, the phonons' mean energy is 69 meV, and so the Huang–Rhys factor is 9.2. That makes the band 0.49 eV wide at half its height in the cold, and 0.53 eV at 300 K. The two states' parabolas cross 4.4 eV up, which is the classical barrier to capture without light. Any error in HSE06's gap passes into these energies. Stiff modes rule the phonons' mean energy, so the Huang–Rhys factor is a lower bound. This isn't the light of a transition within Er's own d or f shells, which wasn't calculated. In our tests of an earlier version of this method in GaN, emission peaks were 0.15 to 0.9 eV too low, or 4 to 26% of its gap.", "The 4f electrons of Er are held in the core, so any band edge, level or trapping that they would bring is left out.", "HSE06 often makes so wide a gap too narrow, by a few tenths of an eV or, in the widest, by over 2 eV, so levels may lie further from one edge or both than is given, and one just inside the true gap may be missed. The edges' error also passes into the formation energies of charged states, and of those with a shallow or localised carrier.", "The formation energies count from the elements at 0 K, and not from a real growth, since a compound that limits that is held out so that predictions can be checked on it. So they don't tell how readily the defect forms, and may be below zero."], "on HSE06": ["Our DFT code then relaxed the perfect cell and four of the defect's structures in HSE06, on the same lattice. The perfect cell's atoms moved by up to 0.01 Å, which gained 0.01 eV, and the defect's structures were given the same moves beforehand. The valence-band top and the gap of 4.54 eV are HSE06's by our DFT code for the crystal's own cell, whose atoms were relaxed likewise, but on a k-mesh and with its symmetry kept. That widened the gap by 0.01 eV.", "At each structure's end our DFT code searched for a lower electronic state, with the net spin free. The atoms were held in that search, so it can miss a state that is lower only once they have moved. For the states that count it found none more than 0.03 eV lower.", "With r²SCAN, VASP also relaxed the states that are stable or nearly so in a larger supercell, of 128 atoms whose images lie 12.0 Å apart, and corrected them likewise. That changed their energies by −0.02 eV at +1 and +0.04 eV at 0. HSE06 wasn't run in that cell, and its energies at those charges are given the same changes. Any other charge takes the change of the nearest one that was repeated without a trapped carrier. Where its own hole is spread and not trapped, that state takes the change of the one without it.", "As the Fermi level rises through the gap, the defect's charge goes from +1 to 0. (+1/0) lies 0.24 eV above the valence-band top and 4.30 eV below the conduction-band bottom. No negative state was found to be stable in the gap.", "Counting from the valence-band top, the study from r²SCAN's energies, in HSE06's gap of 4.53 eV on r²SCAN's structure, has (+1/0) at 0.53 eV. That study's energy at a charge of +1 isn't plain r²SCAN's, whose self-interaction tends to spread a carrier. The trapped hole's energy is taken from its orbital, as calculated in the same structure without that carrier.", "At a charge of 0, it has 4 N at 2.13 to 2.18 Å, where In had 4 N at 2.07 to 2.10 Å. At a charge of +1, with one unpaired electron and 57% of the atoms' spin on one N, it has 4 N at 2.12 to 2.20 Å, where In had 4 N at 2.07 to 2.10 Å.", "The defect's own relaxation in HSE06 gained 0.02 eV at +1 and 0.01 eV at 0. With self-interaction taken out, the study in r²SCAN traps a hole 0.53 eV from the valence-band top, at a charge of +1. Methods can differ by half an eV or more on such a carrier, even on one structure.", "At a charge of +1 the defect can capture an electron from the conduction-band bottom, which frees 4.30 eV. The atoms then move, by 1.9 amu^½ Å in mass-weighted distance, and give 0.72 eV to phonons, so the emission peaks at 3.58 eV. Of that relaxation, 0.20 eV is the correction for the cell's size, mostly for the ions' polarisation beyond it. The motion and its forces are only those within the cell. By the forces that set off that motion, the phonons' mean energy is 70 meV, and so the Huang–Rhys factor is 10. That makes the band 0.53 eV wide at half its height in the cold, and 0.56 eV at 300 K. The two states' parabolas cross 4.4 eV up, which is the classical barrier to capture without light. Any error in HSE06's gap passes into these energies. Stiff modes rule the phonons' mean energy, so the Huang–Rhys factor is a lower bound. This isn't the light of a transition within Er's own d or f shells, which wasn't calculated. This hybrid's light, as it's calculated here, wasn't checked against measurement.", "The 4f electrons of Er are held in the core, so any band edge, level or trapping that they would bring is left out.", "These further numbers aren't settled. A state at a charge of +2 isn't counted, since a carrier is held only weakly or loosely, and a distortion that wasn't calculated might trap it. If it is counted, then by HSE06's own states, at +2, +1 and 0, the uncounted state at a charge of +2 misses being stable by 0.66 eV.", "HSE06 often makes so wide a gap too narrow, by a few tenths of an eV or, in the widest, by over 2 eV, so levels may lie further from one edge or both than is given, and one just inside the true gap may be missed.", "The search can miss holes that are trapped on separate anions, and the hybrid was given a further start for them only where its notes say so, on one choice of atoms. So a state with several holes may lie lower than any here, by some tenths of an eV or more, which would move or add levels on the valence band's side."], "on DD-RSH-CAM": ["Our DFT code then relaxed the perfect cell and four of the defect's structures in DD-RSH-CAM, on the same lattice. The perfect cell's atoms moved by up to 0.01 Å, which gained 0.01 eV, and the defect's structures were given the same moves beforehand. The valence-band top and the gap of 5.22 eV are DD-RSH-CAM's by our DFT code for the crystal's own cell, whose atoms were relaxed likewise, but on a k-mesh and with its symmetry kept. That widened the gap by 0.01 eV. DD-RSH-CAM's share of exact exchange falls from 100% at short range to 22% at long range, which is the inverse of the crystal's electronic permittivity, and is half way between at 0.3 Å.", "At each structure's end our DFT code searched for a lower electronic state, with the net spin free. The atoms were held in that search, so it can miss a state that is lower only once they have moved. At a charge of +2 the state that counts is that search's, with opposed moments and no net spin, and lies 0.96 eV below the state with no net spin from which the search began, which is part of its gain on relaxing.", "With r²SCAN, VASP also relaxed the states that are stable or nearly so in a larger supercell, of 128 atoms whose images lie 12.0 Å apart, and corrected them likewise. That changed their energies by −0.02 eV at +1 and +0.04 eV at 0. DD-RSH-CAM wasn't run in that cell, and its energies at those charges are given the same changes. Any other charge takes the change of the nearest one that was repeated without a trapped carrier. Where its own hole is spread and not trapped, that state takes the change of the one without it.", "As the Fermi level rises through the gap, the defect's charge goes from +2 to +1, then 0. (+2/+1) lies 0.02 eV above the valence-band top and 5.20 eV below the conduction-band bottom. (+1/0) lies 0.81 eV above the valence-band top and 4.41 eV below the conduction-band bottom. No negative state was found to be stable in the gap.", "Counting from the valence-band top, the study from r²SCAN's energies, in HSE06's gap of 4.5 eV, has (+1/0) at 0.53 eV. That puts (+1/0) 4.00 eV below HSE06's conduction-band bottom. That study's energy at a charge of +1 isn't plain r²SCAN's, whose self-interaction tends to spread a carrier. The trapped hole's energy is taken from its orbital, as calculated in the same structure without that carrier.", "At a charge of 0, it has 4 N at 2.13 to 2.19 Å, where In had 4 N at 2.07 to 2.11 Å. At a charge of +1, with one unpaired electron and 64% of the atoms' spin on one N, it has 4 N at 2.12 to 2.21 Å, where In had 4 N at 2.07 to 2.11 Å. At a charge of +2, it has 4 N at 2.13 to 2.22 Å, where In had 4 N at 2.07 to 2.11 Å, and one Al atom has moved 0.8 Å towards the defect's site.", "The defect's own relaxation in DD-RSH-CAM gained 1.16 eV at +2, 0.04 eV at +1 and 0.01 eV at 0. With self-interaction taken out, the study in r²SCAN traps a hole 0.53 eV from the valence-band top, at a charge of +1. Methods can differ by half an eV or more on such a carrier, even on one structure.", "At a charge of +1 the defect can capture an electron from the conduction-band bottom, which frees 4.41 eV. The atoms then move, by 1.9 amu^½ Å in mass-weighted distance, and give 0.81 eV to phonons, so the emission peaks at 3.60 eV. Of that relaxation, 0.21 eV is the correction for the cell's size, mostly for the ions' polarisation beyond it. The motion and its forces are only those within the cell. By the forces that set off that motion, the phonons' mean energy is 70 meV, and so the Huang–Rhys factor is 12. That makes the band 0.56 eV wide at half its height in the cold, and 0.60 eV at 300 K. The two states' parabolas cross 4.0 eV up, which is the classical barrier to capture without light. Any error in DD-RSH-CAM's gap passes into these energies. Stiff modes rule the phonons' mean energy, so the Huang–Rhys factor is a lower bound. This isn't the light of a transition within Er's own d or f shells, which wasn't calculated. This hybrid's light, as it's calculated here, wasn't checked against measurement.", "The 4f electrons of Er are held in the core, so any band edge, level or trapping that they would bring is left out. That near the valence-band top, and at so high a charge, (+2/+1) may not lie in the gap at all, given the error of the correction for the cell's size.", "The search can miss holes that are trapped on separate anions, and the hybrid was given a further start for them only where its notes say so, on one choice of atoms. So a state with several holes may lie lower than any here, by some tenths of an eV or more, which would move or add levels on the valence band's side.", "This Er has no valence electron left to give once the defect's charge is 0, so at +2 the further holes are on the host's atoms."]}, "run_times": ["HSE06 single point, with a search for lower states, in our DFT code, 2 runs (64 atoms): 65 to 89 s each on 8 vCPUs (AMD EPYC, Intel Xeon).", "HSE06 relaxation, with a search for lower states, in our DFT code, 5 runs (64 atoms): 68 to 372 s each on 8 vCPUs (AMD EPYC).", "HSE06 band edges of the host in our DFT code (16 atoms): 20 s on 16 vCPUs (AMD EPYC).", "HSE06 relaxation of the host's own cell in our DFT code (16 atoms): 82 s on 8 vCPUs (Intel Xeon).", "HSE06 band edges of the host in our DFT code (16 atoms): 69 s on 8 vCPUs (Intel Xeon).", "DD-RSH-CAM single point, with a search for lower states, in our DFT code, 2 runs (64 atoms): 83 to 201 s each on 8 vCPUs (AMD EPYC).", "DD-RSH-CAM relaxation, with a search for lower states, in our DFT code, 5 runs (64 atoms): 85 to 604 s each on 8 vCPUs (AMD EPYC, Intel Xeon).", "DD-RSH-CAM band edges of the host in our DFT code (16 atoms): 29 s on 16 vCPUs (AMD EPYC).", "DD-RSH-CAM relaxation of the host's own cell in our DFT code (16 atoms): 123 s on 8 vCPUs (Intel Xeon).", "DD-RSH-CAM band edges of the host in our DFT code (16 atoms): 55 s on 8 vCPUs (Intel Xeon).", "HSE06 single point of a reference in our DFT code, 2 runs (1 to 2 atoms): 24 to 49 s each on 8 vCPUs (AMD EPYC).", "r²SCAN single point, with a search for lower states, in our DFT code, 3 runs (64 atoms): 17 to 49 s each on 8 vCPUs (AMD EPYC, Intel Xeon).", "r²SCAN single point of a reference in our DFT code, 2 runs (1 to 2 atoms): 5 s each on 8 vCPUs (AMD EPYC)."]}